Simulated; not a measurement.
{"formula": "CsTl2Sb2Cl9", "space_group": "P-3m1", "property": "phonon spectrum", "method": {"name": "harmonic phonons by finite displacements in r²SCAN+rVV10", "program": "Our DFT code for the forces and phonopy 4.13 for the interpolation, with our own scripts for the force constants and sums", "known_error": "In our tests of r²SCAN, 11 of 136 crystals with a measured structure had an imaginary mode, and in 7 crystals whose lowest mode was at 20i to 73i cm⁻¹, VASP's lay within 9 cm⁻¹ of it."}, "notes": ["The force constants are from frozen waves at 4 distinct wavevectors, on a superlattice that is at least 14 Å across.", "The LO–TO splitting is from Born charges and ε∞ found by perturbation theory in our DFT code with r²SCAN.", "The zone's boundary is listed only where a wave doubles the cell.", "The dispersion's lines are in the reciprocal axes of the conventional cell, and run from Γ up to the wave that doubles the primitive cell. A point with * is interpolated, which is least sure for the lowest branches, and can make a real mode imaginary. At ζ = 0 the longitudinal modes have their shift for that direction.", "A negative frequency is an imaginary one.", "The vibrations are calculated without spin–orbit coupling, which can shift them with such heavy atoms.", "The remaining notes are on the crystal's structure and ground state.", "Without spin–orbit coupling, the gap in r²SCAN+rVV10 of a halide of Tl or Pb is typically about 10% too narrow.", "With spin–orbit coupling a gap in r²SCAN+rVV10 is usually too narrow, so it needn't be nearer the real one than the gap without."], "caution": "Some of these results are doubtful; see the notes after them.", "structure": {"cell": {"a": 7.362, "c": 9.059}, "sites": [["Cs", "1a", 0, 0, 0], ["Tl", "2d", "1/3", "2/3", 0.357], ["Sb", "2d", "1/3", "2/3", 0.8074], ["Cl", "3e", 0.5, 0, 0], ["Cl", "6i", 0.1701, 0.8299, 0.6518]], "relaxed_in": "r²SCAN+rVV10", "starting_structure": "a calculated one, made by putting other elements into a structure from the Materials Project or the Crystallography Open Database and relaxing it with the learned potential PET-OMat"}, "values": {"has_imaginary_modes": true, "most_imaginary_frequency_cm-1": -43, "most_imaginary_at": "A", "highest_frequency_cm-1": 305, "optical_frequencies_at_gamma_cm-1": [-41, -41, -19, -15, -15, -13, -13, 15, 25, 31, 31, 37, 41, 52, 52, 76, 78, 78, 95, 95, 97, 105, 106, 106, 115, 115, 118, 118, 128, 145, 176, 176, 192, 247, 247, 262, 262, 283, 305], "frequencies_at_zone_boundary_cm-1": {"A": [-43, -43, -37, -16, -16, -9, -9, 17, 17, 18, 32, 39, 47, 47, 50, 50, 58, 58, 61, 62, 69, 92, 96, 96, 98, 98, 103, 120, 120, 123, 123, 128, 151, 168, 168, 251, 251, 263, 263, 265, 297, 301], "M": [-40, -13, -12, -7, -7, 16, 18, 24, 26, 31, 35, 39, 41, 44, 49, 57, 61, 64, 68, 74, 80, 85, 86, 91, 92, 100, 112, 116, 116, 122, 127, 135, 135, 168, 197, 200, 252, 257, 262, 284, 287, 290], "L": [-31, -15, -11, -9, -7, -6, 17, 18, 27, 34, 36, 37, 44, 46, 55, 59, 62, 65, 70, 77, 78, 81, 90, 97, 102, 104, 109, 111, 112, 118, 120, 137, 143, 177, 179, 197, 248, 260, 262, 274, 289, 296]}, "dispersion_cm-1": {"(ζ, 0, 0)": {"ζ = 0": [-41, -39, -19, -15, -15, -13, 0, 0, 0, 15, 20, 25, 31, 31, 37, 41, 52, 55, 76, 78, 79, 95, 96, 97, 105, 106, 106, 115, 115, 118, 118, 128, 145, 176, 192, 233, 247, 247, 262, 283, 284, 305], "ζ = 1/4*": [-40, -25, -17, -11, -6, 11, 14, 19, 19, 24, 27, 32, 35, 38, 44, 47, 55, 57, 74, 77, 80, 88, 90, 92, 100, 105, 111, 114, 119, 120, 122, 130, 142, 172, 189, 219, 249, 252, 263, 283, 286, 299], "ζ = 1/2": [-40, -13, -12, -7, -7, 16, 18, 24, 26, 31, 35, 39, 41, 44, 49, 57, 61, 64, 68, 74, 80, 85, 86, 91, 92, 100, 112, 116, 116, 122, 127, 135, 135, 168, 197, 200, 252, 257, 262, 284, 287, 290]}, "(ζ, ζ, 0)": {"ζ = 0": [-41, -39, -19, -15, -15, -13, 0, 0, 0, 15, 20, 25, 31, 31, 37, 41, 52, 55, 76, 78, 79, 95, 96, 97, 105, 106, 106, 115, 115, 118, 118, 128, 145, 176, 192, 233, 247, 247, 262, 283, 284, 305], "ζ = 1/3*": [-29, -16, -16, -14, 14, 14, 14, 23, 23, 27, 40, 44, 44, 46, 48, 48, 62, 62, 66, 78, 78, 87, 87, 89, 99, 99, 101, 120, 121, 121, 130, 132, 132, 173, 198, 198, 249, 249, 261, 286, 286, 292], "ζ = 1/2": [-40, -13, -12, -7, -7, 16, 18, 24, 26, 31, 35, 39, 41, 44, 49, 57, 61, 64, 68, 74, 80, 85, 86, 91, 92, 100, 112, 116, 116, 122, 127, 135, 135, 168, 197, 200, 252, 257, 262, 284, 287, 290]}, "(0, 0, ζ)": {"ζ = 0": [-41, -41, -19, -15, -15, -13, -13, 0, 0, 0, 25, 31, 31, 34, 41, 52, 52, 55, 76, 78, 78, 95, 95, 100, 105, 106, 106, 115, 115, 118, 118, 131, 145, 176, 176, 247, 247, 262, 262, 266, 292, 305], "ζ = 1/4*": [-42, -42, -31, -17, -17, -9, -9, 15, 15, 20, 26, 34, 34, 35, 51, 52, 52, 57, 72, 72, 74, 92, 92, 99, 102, 104, 104, 118, 118, 121, 121, 129, 149, 172, 172, 250, 250, 263, 263, 266, 294, 304], "ζ = 1/2": [-43, -43, -37, -16, -16, -9, -9, 17, 17, 18, 32, 39, 47, 47, 50, 50, 58, 58, 61, 62, 69, 92, 96, 96, 98, 98, 103, 120, 120, 123, 123, 128, 151, 168, 168, 251, 251, 263, 263, 265, 297, 301]}}, "density_of_states": {"bin_width_cm-1": 20, "percent_of_modes": [6, 12, 11, 9, 10, 11, 7, 2, 3, 3, 1, 0, 5, 3, 5, 1], "percent_imaginary": 11.8}, "mean_frequency_cm-1": null, "zero_point_energy_meV_per_atom": null, "vibrational_entropy_J_per_K_mol_atoms": null, "isochoric_heat_capacity_J_per_K_mol_atoms": null}, "ground_state": {"method": "r²SCAN+rVV10", "program": "our DFT code", "energy_above_hull_meV_per_atom": 24, "magnetic_order": "none"}, "notes_on_the_results": {"notes": ["There are imaginary modes at 4 of the 4 wavevectors that were calculated. The lowest calculated mode is 43i cm⁻¹ at A. It has 97% of its kinetic energy on Cl. Cl moves furthest. So the crystal would distort at 0 K, unless zero-point motion prevents it. Heat can make such a structure stable, which harmonic phonons can't show.", "The optical frequencies at Γ are without the shift of the longitudinal modes, which takes none above the highest.", "The sums over the modes don't count as values, since they need every mode to be real. With every imaginary mode, which is 11.8% of all, taken as a real one of the same size, the sums over the zone give a mean frequency of 103 cm⁻¹, a zero-point energy of 19.1 meV per atom, and at 298 K an entropy of 53.2 and a heat capacity of 24.1 J/(K·mol of atoms). The lowest gap in the spectrum runs from 151 to 168 cm⁻¹."]}, "run_times": {"this_property": ["Our DFT code, r²SCAN+rVV10 single point (14 atoms, 72 k-points): 30 s on 4 vCPUs (Intel Xeon).", "Our DFT code, r²SCAN+rVV10 single point, 47 runs: from 6 s to 80 s (both of those: 14 atoms, 72 k-points) on 16 vCPUs, summing to 25 min.", "Our DFT code, r²SCAN DFPT permittivity and Born charges with their ground state (14 atoms, 36 k-points, further k-points of its own for the field's response): 40 s on 16 vCPUs (Intel Xeon).", "phonopy, phonon spectrum and thermal properties from given force constants (14 atoms): 4 s on 4 vCPUs (AMD EPYC).", "phonopy, phonon density of states from given force constants (14 atoms): 2 s on 4 vCPUs (AMD EPYC).", "phonopy, phonon dispersion from given force constants (14 atoms): 2 s on 4 vCPUs (AMD EPYC).", "Together these used 7.0 vCPU-hours."]}}